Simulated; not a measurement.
{"formula": "CaNiPt", "space_group": "Imma", "property": "surface energy and work function", "of": {"face": "(0 1 1)", "terminations": ["Pt, with Ca at 0.56 Å beneath it as cut", "Ca, with Ni2Pt at 1.62 Å beneath it as cut"]}, "method": {"name": "r²SCAN on a slab", "program": "dft", "known_error": "In our r²SCAN tests, work functions were 0.2 eV too low on average and up to 0.7 (37 faces of 16 crystals), and five elements' mean surface energies within 21% of measurement; compounds' are untested."}, "notes": ["The slab has no spin, so any moment that Ni would take up at the face is left out.", "The surface stress is rough: in our test on one face of a metal, it went from 0.8 to 1.9 N/m with the mesh and the thickness.", "The cut breaks 21.6 Ca–Pt (3.02 to 3.07 Å), 17.3 Ca–Ni (3.14 Å), 13.0 Ca–Ca (3.16 to 3.24 Å), 8.7 Ni–Pt (2.60 Å) and 4.3 Pt–Pt (2.72 Å) bonds per nm², for the two new faces together.", "The slab's two sides differ, so its energy and stress are their means, and any pair of numbers is in the order of the terminations.", "The slab is bare and stoichiometric. A learned potential (PET-OMat) chose its cut and starting positions, from which r²SCAN relaxed it, with its middle held. A reconstruction may have been missed, and no other thickness was tried.", "The values leave out spin–orbit coupling."], "values": {"mean_surface_energy_J_per_m2": 1.42, "work_function_eV": [3.52, 2.15], "mean_tensile_surface_stress_averaged_over_directions_N_per_m": 2.9, "outer_atoms_move_out_from_slab_middle_A": [{"Pt": -0.15}, {"Ca": -0.06}]}, "structure": {"cell": {"a": 5.086, "b": 5.436, "c": 7.281}, "sites": [["Ca", "4e", 0, 0.25, 0.6217], ["Ni", "4c", 0.25, 0.25, 0.25], ["Pt", "4a", 0, 0, 0]], "relaxed_in": "r²SCAN", "starting_structure": "a calculated one from the Open Quantum Materials Database", "slab": {"atoms": 24, "thickness_A": 17.4, "surface_cell": {"a": 5.09, "b": 5.21, "gamma": 60.8}}}, "ground_state": {"method": "r²SCAN", "program": "dft", "energy_above_hull_meV_per_atom": 0, "magnetic_order": "none"}, "notes_on_the_results": {"notes": ["Another cut of this face gives 1.38 J/m²."]}, "run_times": {"this_property": ["The learned potential PET-OMat, first guess at the structure, which DFT may not use (6 atoms): 15 s on 4 vCPUs (Intel Xeon).", "The learned potential PET-OMat, screening and relaxations of candidate slabs, 3 runs (at most 112 atoms): from 47 s (1 face) to 2.3 min (12 faces) on 16 vCPUs (AMD EPYC), summing to 3.9 min.", "r²SCAN relaxation in a fixed cell, 7 runs (cell with vacuum, 4 steps): from 37 s (24 atoms, 49 k-points) to 2.9 min (48 atoms, 28 k-points) on 16 vCPUs, summing to 13 min.", "r²SCAN single point, 12 runs: from 28 s (12 atoms, 1,188 k-points) to 3.4 min (48 atoms, 66 k-points, cell with vacuum) on 16 vCPUs, summing to 15 min.", "r²SCAN single point, 2 runs (6 atoms): 61 s (1,936 k-points) and 97 s (1,815 k-points) on 4 vCPUs (Intel Xeon).", "Together these used 8.8 vCPU-hours.", "These runs were for 7 cuts of its faces together."]}}